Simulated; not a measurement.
{"material": "amorphous SiO₂/largely crystalline HfO₂ with an oxide layer of 75% Zr and 25% Sc", "family": "dipole layers between amorphous silica and largely crystalline hafnia", "design": {"dopant": "Zr", "codopant": "Sc", "share": 25}, "added_cations_1e14_per_cm2": {"Sc": 1.81, "Zr": 5.44}, "method": "Learned potentials made this structure. NEP89 quenched the two films, and PET-MAD relaxed them, and then, with every mass set to 25 u, melted the middle of the stack at 5000 K, held it at 3200 K for 4.5 ps, cooled it to 1400 K in 9 ps and then to 100 K, and relaxed it. r²SCAN at 500 eV (PAW, Γ point, dipole correction) then relaxed it for up to 12 steps, towards 0.12 eV/Å. Atoms tagged 0 stayed where the potentials put them, and those tagged 2 moved as one body. The undoped stacks' and crystalline oxides' values were calculated beforehand in the DFT code, with the same PAW files. A threshold shift is the vacuum step of a blank, which is the same stack with a layer of HfO₂, less this stack's.", "check_against_measurements": "This method missed its check: for six elements, differences between mean shifts were 0.32 V off, where 0.25 was allowed and predicting no change gives 0.44. That supports a large change's direction, and not its size. The other quantities are unchecked. Measured with Sc alone, in other stacks: −0.05 V for a whole film of its oxide, with fixed charge taken out (Adachi et al., ECS Transactions 11(4), 157, 2007). No measured shift was compared for Zr.", "limits": "There is no silicon channel, gate metal or fixed charge, and the layer was put at the interface by hand. The potentials have no explicit long-range electrostatics. PET-MAD's energies favour large dipoles more than r²SCAN's do, so it probably exaggerates differences between layers. The slab's free faces can set its gap. The melt's height is fixed by an assumed volume for each oxide, which the added thickness mostly repeats.", "note": "This is one small glass. Its step scatters from glass to glass by 0.6 to 1.2 V, depending on the layer, so only the mean of many is a prediction. A state's shares are as the DFT code divides it among the atoms, and another division would give other shares.", "zero_of_the_shifts": "The blank only adds HfO₂ to HfO₂, which should shift nothing, yet its vacuum step lies 0.26 ± 0.05 V from that of the stack with no layer, for an unknown cause. So the zero of these shifts is unsure by about that much, and those from the blank were mostly more negative than the measured ones. This layer's mean shift is negative from the blank and positive from the stack with no layer, so the calculation doesn't show which way it moves a threshold.", "threshold_shift_of_all_cells_V": {"mean": -0.095, "standard_error": 0.066, "cells": 127, "mean_from_the_stack_with_no_layer": 0.167}, "r2SCAN": {"vacuum_step_hafnia_less_silica_eV": -1.163, "slab_gap_eV": 4.366, "highest_filled_state_shares": {"O": 0.95, "Si": 0.0, "Hf": 0.04, "Zr": 0.01, "Sc": 0.0}, "lowest_empty_state_shares": {"O": 0.36, "Si": 0.0, "Hf": 0.38, "Zr": 0.18, "Sc": 0.08}, "threshold_shift_V": -0.127, "largest_force_left_eV_per_angstrom": 0.112, "dopants": {"Sc": {"effective_coordination_number": 4.21, "oxygen_bond_angstrom": 2.055, "share_of_its_oxygens_on_Si": 0.22, "share_of_its_oxygens_on_Hf": 0.56}, "Zr": {"effective_coordination_number": 5.24, "oxygen_bond_angstrom": 2.078, "share_of_its_oxygens_on_Si": 0.22, "share_of_its_oxygens_on_Hf": 0.7}}, "Si_O_Si_bridges": 42, "oxygens_on_one_Si": 12, "O_O_bonds": 0}, "structure_from_the_learned_potentials": {"cell_angstrom": [10.5, 10.5, 29.0], "elements": "O O O Si O Si Si Si Si O O O Si O O Si O O Si O Si O O Si O Si O Si O Si O O O O O Si O O Si O Si O O O O O O Si O O O O O O O Si O Si Si Si Si O Si O O O O O Si O O O O Hf O Hf Hf O O O O O O O O O Hf Hf O O O Hf O Hf O O O O Hf O Hf O O O Hf O Hf Hf O O O O Hf Hf Hf O Hf Hf O Hf O O O Hf Hf Hf O O O Hf O Hf O O O O O O O O Hf O O O Zr O O Zr Zr Zr O O O Zr O O O O Zr O Sc O O Sc O O O", "tags": "10100111100101111100001100001000111111010101001000010001111010110101010022122122122221112121112222212211211121221221111211112212122111212111122211111111111111111111111", "positions_angstrom": [[2.811, 5.058, 10.227], [8.64, 5.703, 7.575], [1.958, 9.727, 9.144], [5.654, 4.928, 6.766], [6.681, 10.021, 8.875], [5.942, 0.941, 9.134], [3.659, 4.415, 11.456], [2.092, 3.075, 16.67], [1.507, 4.755, 9.306], [6.353, 4.644, 8.212], [8.553, 8.902, 7.457], [3.371, 2.823, 11.461], [1.719, 0.686, 8.556], [9.857, 1.927, 14.413], [9.145, 8.408, 12.045], [0.504, 1.117, 13.558], [4.462, 0.718, 9.723], [1.134, 2.116, 12.453], [2.967, 1.622, 5.987], [2.766, 3.223, 5.676], [8.082, 9.222, 8.954], [2.188, 3.916, 8.045], [7.904, 0.191, 12.234], [2.214, 1.709, 11.334], [8.873, 7.211, 5.428], [7.969, 4.474, 8.422], [9.904, 9.843, 5.416], [2.728, 4.519, 6.63], [3.244, 5.326, 12.784], [0.227, 0.651, 5.957], [0.451, 7.987, 6.798], [4.494, 1.259, 5.494], [6.666, 2.236, 13.101], [9.126, 10.075, 9.968], [8.283, 4.289, 9.966], [2.657, 8.313, 9.479], [1.548, 1.652, 9.851], [9.4, 6.072, 11.376], [8.563, 2.838, 6.034], [2.85, 0.221, 11.664], [8.208, 5.837, 6.005], [6.684, 1.664, 10.406], [2.876, 1.287, 7.581], [5.403, 10.433, 12.052], [8.455, 3.114, 7.648], [5.592, 3.574, 5.9], [1.577, 4.385, 15.81], [9.53, 8.482, 6.244], [0.432, 0.506, 7.573], [6.58, 5.996, 5.957], [1.726, 0.815, 5.295], [1.883, 7.619, 10.713], [4.114, 5.325, 6.891], [0.811, 6.047, 8.584], [7.326, 1.817, 5.619], [9.187, 9.976, 11.596], [5.448, 7.023, 14.892], [4.183, 10.175, 10.917], [8.288, 7.234, 11.247], [1.43, 6.865, 7.332], [6.629, 1.131, 11.948], [1.761, 5.754, 6.181], [9.442, 4.471, 11.091], [0.369, 4.143, 10.323], [8.563, 4.352, 5.349], [6.869, 6.952, 11.911], [5.712, 1.647, 7.733], [4.11, 8.745, 10.159], [5.797, 2.002, 6.162], [1.184, 7.327, 14.238], [2.737, 7.598, 7.962], [9.898, 2.016, 5.653], [8.213, 3.04, 21.892], [9.687, 10.039, 23.276], [9.756, 8.541, 19.724], [9.689, 3.039, 23.276], [1.85, 8.289, 22.173], [8.232, 4.505, 16.219], [0.483, 4.787, 23.644], [2.963, 6.539, 21.888], [1.795, 9.817, 17.523], [5.684, 6.541, 21.694], [8.542, 1.29, 23.705], [3.291, 4.789, 23.702], [8.211, 6.542, 21.892], [4.228, 7.843, 12.74], [2.805, 0.327, 16.06], [10.042, 6.508, 19.681], [0.482, 8.29, 23.647], [10.396, 10.404, 12.585], [5.683, 10.039, 21.695], [8.223, 9.968, 19.511], [6.862, 4.686, 20.043], [6.226, 6.582, 19.387], [0.436, 3.038, 21.688], [5.731, 1.289, 23.651], [2.965, 3.039, 21.888], [8.542, 8.291, 23.705], [4.437, 3.038, 23.278], [9.642, 2.767, 18.033], [7.1, 1.29, 22.18], [3.29, 1.29, 23.702], [4.533, 7.854, 19.004], [6.909, 4.954, 14.117], [7.102, 4.79, 22.178], [3.048, 6.769, 17.076], [2.802, 6.474, 19.127], [7.427, 6.327, 15.643], [0.434, 10.038, 21.689], [6.211, 6.695, 17.321], [0.434, 6.54, 21.69], [8.543, 4.792, 23.704], [6.064, 0.617, 16.421], [7.098, 8.29, 22.182], [1.852, 4.787, 22.173], [1.354, 1.278, 19.992], [5.232, 3.318, 19.602], [8.168, 4.14, 18.253], [9.71, 0.198, 18.356], [4.434, 10.039, 23.279], [9.601, 4.503, 19.796], [4.455, 10.214, 17.466], [1.679, 4.984, 20.138], [8.046, 3.209, 14.168], [1.851, 1.29, 22.172], [9.687, 6.54, 23.276], [8.272, 6.268, 18.661], [5.732, 4.788, 23.649], [6.45, 3.043, 18.087], [4.435, 6.538, 23.279], [5.686, 3.038, 21.694], [9.63, 1.185, 16.51], [1.926, 8.148, 20.019], [4.435, 5.206, 19.339], [3.289, 8.289, 23.7], [6.999, 8.368, 20.078], [0.482, 1.29, 23.644], [7.1, 1.035, 20.151], [0.827, 6.428, 18.167], [6.902, 10.187, 18.061], [0.64, 3.179, 19.507], [2.962, 10.039, 21.889], [8.211, 10.04, 21.892], [5.73, 8.289, 23.654], [0.94, 9.878, 19.264], [4.76, 0.564, 14.865], [5.235, 4.682, 11.478], [9.779, 8.332, 14.476], [5.485, 6.048, 12.968], [4.68, 8.069, 16.901], [4.377, 1.552, 19.626], [7.982, 7.671, 14.296], [3.457, 2.29, 16.31], [5.055, 9.163, 14.097], [3.523, 8.898, 15.338], [9.647, 9.898, 15.609], [7.719, 1.734, 15.813], [1.63, 0.359, 14.409], [1.208, 6.296, 16.112], [7.98, 7.805, 9.752], [5.256, 10.382, 19.526], [9.075, 3.714, 12.468], [2.091, 3.554, 18.2], [2.378, 7.139, 12.554], [1.08, 1.773, 16.528], [6.277, 9.25, 15.735], [9.746, 6.886, 15.935]]}, "structure_after_r2SCAN": {"cell_angstrom": [10.5, 10.5, 29.0], "elements": "O O O Si O Si Si Si Si O O O Si O O Si O O Si O Si O O Si O Si O Si O Si O O O O O Si O O Si O Si O O O O O O Si O O O O O O O Si O Si Si Si Si O Si O O O O O Si O O O O Hf O Hf Hf O O O O O O O O O Hf Hf O O O Hf O Hf O O O O Hf O Hf O O O Hf O Hf Hf O O O O Hf Hf Hf O Hf Hf O Hf O O O Hf Hf Hf O O O Hf O Hf O O O O O O O O Hf O O O Zr O O Zr Zr Zr O O O Zr O O O O Zr O Sc O O Sc O O O", "tags": "10100111100101111100001100001000111111010101001000010001111010110101010022122122122221112121112222212211211121221221111211112212122111212111122211111111111111111111111", "positions_angstrom": [[2.764, 5.084, 10.273], [8.64, 5.703, 7.575], [1.964, 9.73, 9.13], [5.654, 4.928, 6.766], [6.681, 10.021, 8.875], [5.94, 0.932, 9.113], [3.792, 4.335, 11.308], [2.152, 2.756, 16.375], [1.498, 4.755, 9.298], [6.353, 4.644, 8.212], [8.553, 8.902, 7.457], [3.566, 2.748, 11.226], [1.719, 0.686, 8.556], [9.919, 1.795, 14.244], [9.232, 8.464, 11.989], [0.608, 1.097, 13.359], [4.455, 0.664, 9.644], [1.42, 2.209, 12.497], [2.967, 1.622, 5.987], [2.766, 3.223, 5.676], [8.082, 9.222, 8.954], [2.188, 3.916, 8.045], [7.944, 0.186, 12.174], [2.342, 1.698, 11.277], [8.873, 7.211, 5.428], [7.969, 4.474, 8.422], [9.904, 9.843, 5.416], [2.728, 4.519, 6.63], [3.444, 5.101, 12.735], [0.227, 0.651, 5.957], [0.451, 7.987, 6.798], [4.494, 1.259, 5.494], [6.599, 2.171, 13.038], [9.131, 10.109, 9.867], [8.279, 4.328, 9.965], [2.643, 8.309, 9.452], [1.556, 1.648, 9.853], [9.395, 6.063, 11.444], [8.563, 2.838, 6.034], [2.926, 0.195, 11.611], [8.208, 5.837, 6.005], [6.673, 1.67, 10.369], [2.876, 1.287, 7.581], [5.473, 10.319, 11.908], [8.455, 3.114, 7.648], [5.592, 3.574, 5.9], [1.636, 3.989, 15.424], [9.53, 8.482, 6.244], [0.432, 0.506, 7.573], [6.58, 5.996, 5.957], [1.726, 0.815, 5.295], [1.835, 7.624, 10.653], [4.114, 5.325, 6.891], [0.811, 6.047, 8.584], [7.326, 1.817, 5.619], [9.232, 10.035, 11.478], [5.464, 6.877, 14.678], [4.21, 10.112, 10.826], [8.329, 7.264, 11.237], [1.43, 6.865, 7.332], [6.635, 1.08, 11.885], [1.761, 5.754, 6.181], [9.447, 4.466, 11.079], [0.358, 4.147, 10.297], [8.563, 4.352, 5.349], [6.883, 7.065, 11.855], [5.712, 1.647, 7.733], [4.119, 8.69, 10.078], [5.797, 2.002, 6.162], [1.213, 7.012, 13.979], [2.737, 7.598, 7.962], [9.898, 2.016, 5.653], [8.164, 2.692, 21.513], [9.638, 9.692, 22.898], [9.697, 8.176, 19.309], [9.64, 2.692, 22.898], [1.8, 7.941, 21.794], [8.251, 4.144, 15.933], [0.434, 4.44, 23.265], [2.914, 6.191, 21.51], [1.762, 9.45, 17.204], [5.634, 6.193, 21.316], [8.492, 0.943, 23.326], [3.241, 4.442, 23.324], [8.162, 6.195, 21.514], [4.249, 7.655, 12.516], [2.804, 0.017, 15.794], [10.043, 6.167, 19.295], [0.433, 7.942, 23.268], [10.515, 10.649, 12.157], [5.633, 9.692, 21.317], [8.164, 9.636, 19.152], [6.83, 4.315, 19.649], [6.165, 6.238, 19.031], [0.387, 2.691, 21.31], [5.682, 0.941, 23.273], [2.916, 2.692, 21.509], [8.493, 7.944, 23.326], [4.387, 2.69, 22.9], [9.638, 2.428, 17.726], [7.051, 0.943, 21.802], [3.24, 0.942, 23.323], [4.48, 7.502, 18.672], [6.984, 4.834, 13.92], [7.052, 4.443, 21.8], [3.049, 6.424, 16.7], [2.781, 6.112, 18.744], [7.543, 6.087, 15.484], [0.384, 9.69, 21.311], [6.157, 6.39, 17.008], [0.385, 6.192, 21.311], [8.494, 4.444, 23.325], [6.012, 0.467, 16.18], [7.049, 7.943, 21.803], [1.803, 4.44, 21.794], [1.325, 0.945, 19.617], [5.182, 2.939, 19.226], [8.139, 3.759, 17.969], [9.666, -0.125, 18.047], [4.384, 9.691, 22.901], [9.577, 4.175, 19.455], [4.413, 9.902, 17.168], [1.619, 4.674, 19.78], [8.084, 3.046, 14.071], [1.802, 0.942, 21.794], [9.638, 6.192, 22.897], [8.258, 5.889, 18.213], [5.682, 4.441, 23.27], [6.4, 2.611, 17.706], [4.385, 6.19, 22.9], [5.637, 2.691, 21.316], [9.656, 0.877, 16.217], [1.84, 7.76, 19.645], [4.411, 4.849, 18.976], [3.24, 7.942, 23.322], [6.958, 8.01, 19.704], [0.433, 0.943, 23.265], [7.061, 0.724, 19.791], [0.811, 6.046, 17.77], [6.832, 9.874, 17.748], [0.633, 2.845, 19.145], [2.912, 9.692, 21.51], [8.162, 9.693, 21.513], [5.681, 7.942, 23.275], [0.88, 9.526, 18.918], [4.745, 0.36, 14.594], [5.333, 4.716, 11.172], [9.821, 8.022, 14.237], [5.57, 5.92, 12.808], [4.654, 7.782, 16.536], [4.322, 1.194, 19.289], [7.993, 7.47, 14.147], [3.53, 1.97, 16.096], [5.117, 8.999, 13.834], [3.512, 8.661, 15.017], [9.715, 9.599, 15.328], [7.756, 1.423, 15.56], [1.606, 0.136, 14.161], [1.248, 5.896, 15.759], [8.057, 7.796, 9.727], [5.187, 10.003, 19.179], [9.132, 3.619, 12.401], [2.114, 3.32, 17.874], [2.455, 6.872, 12.357], [1.132, 1.455, 16.326], [6.29, 9.1, 15.453], [9.748, 6.469, 15.604]]}, "run_times": ["melt and quench of 2 cells with the learned potential PET-MAD, 64 runs (167 atoms): 2,352 to 5,204 s each on 4 vCPUs (AMD EPYC, Intel Xeon).", "r²SCAN relaxation, 128 runs (167 atoms): 99 to 1,208 s each on 16 vCPUs (AMD EPYC, Intel Xeon).", "HSE06 single point, 4 runs (167 atoms): 460 to 646 s each on 16 vCPUs (AMD EPYC)."]}